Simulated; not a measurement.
{"formula": "NiNb2O6", "space_group": "Pbcn", "property": "surface energy and band edges", "of": {"face": "(0 1 0)", "termination": "6 O, with Ni at 0.22 Å beneath it as cut"}, "method": {"name": "r²SCAN+U (U = 2.4 eV on Ni) on a slab, with HSE06 for the band edges that are marked so", "program": "dft", "known_error": "Magnets with a gap are untested, and on ten faces of other crystals ionisation energies were on average 0.8 eV too low in r²SCAN and 0.4 eV off in HSE06, and up to 1.7 and 1.1 too low. No slab in those tests had a U."}, "notes": ["The slab was started in the crystal's magnetic order, and no other was tried at the face.", "The band edges are the crystal's own, and leave out the face's states in the gap.", "The moments are sizes, for each element's outermost atoms, however deep those lie. Each is within a sphere whose radius is about 0.4 of its atom's shortest bond, so a change in that bond at the face changes the value by that alone.", "The cut breaks 11.3 Nb–O (2.08 to 2.29 Å) and 5.7 Ni–O (2.06 Å) bonds per nm², for the two new faces together.", "With a U, the d or f electrons at a face may have several states, and no other was sought.", "The slab is bare and stoichiometric. A learned potential (PET-OMat) chose its cut and starting positions, from which r²SCAN+U relaxed it, with its middle held. A reconstruction may have been missed.", "The remaining notes are on the crystal's structure and ground state.", "In our tests on oxides of divalent Mn or Ni, the gap in r²SCAN with a U was mostly too narrow, by up to 1.8 eV.", "r²SCAN+U can choose the wrong magnetic order, or give one to a crystal that really has none."], "caution": "Some of these results are doubtful; see the notes after them.", "values": {"surface_energy_J_per_m2": 1.09, "ionisation_energy_eV": 8.24, "electron_affinity_eV": 5.08, "ionisation_energy_hse06_eV": 8.92, "electron_affinity_hse06_eV": 4.77, "gap_at_face_eV": 3.01, "filled_surface_states_above_valence_top_eV": 0.15, "tensile_surface_stress_averaged_over_directions_N_per_m": -0.8, "outer_atoms_move_out_from_slab_middle_A": {"O": {"least": 0.01, "greatest": 0.64}}, "moment_within_spheres_of_topmost_atoms_μB": {"Ni": 1.65}, "their_moment_within_spheres_in_the_crystal_μB": {"Ni": 1.7}}, "structure": {"cell": {"a": 14.085, "b": 5.701, "c": 5.021}, "sites": [["Ni", "4c", 0, 0.1546, 0.25], ["Nb", "8d", 0.1589, 0.3173, 0.7456], ["O", "8d", 0.0787, 0.1155, 0.9109], ["O", "8d", 0.0945, 0.3929, 0.4214], ["O", "8d", 0.2442, 0.3763, 0.0751]], "relaxed_in": "r²SCAN+U (U = 2.4 eV on Ni)", "starting_structure": "a measured one from the Crystallography Open Database", "slab": {"atoms": 108, "thickness_A": 17.1, "surface_cell": {"a": 5.02, "b": 14.08, "gamma": 90.0}}}, "ground_state": {"method": "r²SCAN+U", "program": "dft", "energy_above_hull_meV_per_atom": 0, "magnetic_order": "ferromagnetic", "kind_of_order_is_decided_in_this_method": false}, "notes_on_the_results": {"notes": ["Relaxing moves O atoms by up to 1.2 Å, so the values are of a face that has rearranged, and may no longer end as it was cut.", "The remaining notes are on the crystal's structure and ground state.", "The magnetic order is undecided, since the lowest states are too close to rank with confidence.", "The gap depends on the order: in r²SCAN+U and on the same k-points, another state, with opposed spins and no net moment, has a gap that is 0.15 eV wider."]}, "run_times": {"this_property": ["The learned potential PET-OMat, first guess at the structure, which DFT may not use (36 atoms): 11 s on 4 vCPUs (AMD EPYC).", "The learned potential PET-OMat, screening and relaxations of candidate slabs, 4 runs: from 2.1 min (at most 96 atoms, 1 face) to 13 min (at most 200 atoms, 11 faces) on 16 vCPUs (AMD EPYC), summing to 22 min.", "r²SCAN+U relaxation in a fixed cell, 8 runs (spin-polarised, cell with vacuum): from 34 s (36 atoms, 12 k-points, 7 steps) to 3.9 min (108 atoms, 8 k-points, 7 steps) on 16 vCPUs (AMD EPYC), summing to 15 min.", "r²SCAN+U single point, 14 runs (spin-polarised): from 15 s (36 atoms, 32 k-points) to 1.9 min (108 atoms, 8 k-points, cell with vacuum) on 16 vCPUs (AMD EPYC), summing to 12 min.", "r²SCAN+U single point (36 atoms, 9 k-points, spin-polarised, cell with vacuum): 51 s on 4 vCPUs (AMD EPYC).", "r²SCAN+U single point with band energies, 4 runs (spin-polarised, cell with vacuum): from 2.3 min (72 atoms, 16 k-points, bands at 38 k-points) to 3.8 min (108 atoms, 8 k-points, bands at 18 k-points) on 16 vCPUs (AMD EPYC), summing to 12 min.", "r²SCAN+U single point with band energies (36 atoms, 18 k-points, bands at 1 k-point, spin-polarised): 28 s on 4 vCPUs (AMD EPYC).", "HSE06 single point with band energies (36 atoms, 18 k-points, bands at 3 k-points, spin-polarised): 84 s on 16 vCPUs (AMD EPYC).", "HSE06 single point, 4 runs (spin-polarised, cell with vacuum): from 13 min (36 atoms, 9 k-points) to 70 min (72 atoms, 3 k-points) on 16 vCPUs (AMD EPYC), summing to 2.5 h.", "Together these used 57 vCPU-hours.", "These runs were for 4 cuts of its faces together."]}}